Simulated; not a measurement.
{"formula": "CsNpOsO6", "space_group": "Imma", "property": "effective masses", "method": {"name": "r²SCAN without spin–orbit coupling or phonons, as the bare bands' conductivity masses, averaged over each edge's carriers at 300 K", "program": "The DFT code and BoltzTraP2 26.3.1", "known_error": "We have no test on magnets or on f bands, whose masses depend strongly on the functional."}, "notes": ["A carrier's mass is the harmonic mean over directions.", "The distance to the next band is the least at one k-point, among the states within 0.1 eV of the edge.", "The masses are averaged over magnetic domains.", "The moments are held in their order, which a real crystal may have lost at 300 K. Another order, even of nearly the same energy, can halve or double a heavy mass.", "In reality an actinide's 5f bands are much changed by spin–orbit coupling and by correlation, which are left out, so the figures for any edge that is made of them are only a rough guide.", "Coordinates of k are in the reciprocal axes of the conventional cell.", "The remaining notes are on the crystal's structure and ground state.", "A partly filled 5f shell has several states in r²SCAN, and a calculation can end in one that is up to 0.1 eV per atom above the lowest, with another gap and another ranking of the magnetic orders.", "The ground state's moments on neptunium are the spins alone, without the orbital moments that spin–orbit coupling brings. The real moments on neptunium, and their order, may be quite different, or they may vanish.", "r²SCAN puts the filled 5f levels of neptunium too high and the empty ones too low, so the real gap may be much wider than r²SCAN's, as it was by 1.5 to 2 eV in our tests of three dioxides.", "The ground state's two gaps alone don't show whether spin–orbit coupling has inverted the bands.", "With spin–orbit coupling a gap in r²SCAN is usually too narrow, unless the bands are inverted, so it needn't be nearer the real one than the gap without.", "The magnetic orders were compared without spin–orbit coupling, which is strong on Os, and can change which is lowest.", "r²SCAN can choose the wrong magnetic order, or give one to a crystal that really has none."], "caution": "Some of these results are doubtful; see the notes after them.", "structure": {"cell": {"a": 7.284, "b": 7.768, "c": 10.551}, "sites": [["Cs", "4e", 0, 0.25, 0.6105], ["Np", "4a", 0, 0, 0], ["Os", "4c", 0.25, 0.25, 0.25], ["O", "4e", 0, 0.25, 0.2945], ["O", "4e", 0, 0.25, 0.9238], ["O", "16j", 0.2037, 0.0722, 0.1238]], "relaxed_in": "r²SCAN", "starting_structure": "a calculated one from the Alexandria database"}, "values": {"electron_mass_mₑ": 2.5, "electron_masses_by_direction_mₑ": {"along c": 1.5, "along a": 2.9, "along b": 5.0}, "electron_density_of_states_mass_mₑ": 4.4, "effective_density_of_conduction_states_at_300_K_per_cm3": 2.3e+20, "conduction_bottom_at": "zone-boundary point k = (0, 0, 1)", "distance_to_the_next_conduction_band_of_its_spin_eV": 0.21, "hole_mass_mₑ": 0.83, "hole_masses_by_direction_mₑ": {"along a": 0.32, "along c": 3.1, "along b": 5.5}, "hole_density_of_states_mass_mₑ": 3.5, "effective_density_of_valence_states_at_300_K_per_cm3": 1.7e+20, "valence_top_at": "zone-boundary point k = (0.5, 0, 0.5)", "distance_to_the_next_valence_band_of_its_spin_eV": 0.03}, "ground_state": {"method": "r²SCAN", "program": "dft", "energy_above_hull_meV_per_atom": 0, "magnetic_order": "antiferromagnetic"}, "notes_on_the_results": {"notes": ["The gap of these bands, 0.44 eV, is well under HSE06's, 1.48, but HSE06 can overstate the gaps of such compounds, so either may be the nearer.", "The real crystal may be a metal, without these band edges.", "The remaining notes are on the crystal's structure and ground state.", "In its magnetic order, a distortion shifts atoms by up to 0.01 Å, which is averaged out in the structure that is given."]}, "run_times": {"this_property": ["r²SCAN single point with band energies, 5 runs (18 atoms, 144 k-points, spin-polarised): from 97 s (bands at 98 k-points) to 4.3 min (bands at 320 k-points) on 16 vCPUs, summing to 14 min.", "BoltzTraP2, band interpolation and Boltzmann transport (18 atoms, 12 bands, 629 irreducible k-points): 10 s on 4 vCPUs (AMD EPYC).", "Together these used 3.9 vCPU-hours."]}}